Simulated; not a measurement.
{"material": "amorphous C₅₆H₃₃B₁₁ at 2.242 g/cm³", "family": "covalent amorphous films", "design": {"base": "C", "second": "H", "second_percent": 33, "third": "B", "third_percent": 11, "fourth": null, "fourth_percent": 0, "packing": 87}, "nominal_atomic_percent": {"B": 11.0, "C": 56.0, "H": 33.0}, "method": "One cell of this glass, which learned potentials quenched from the melt and DFT then relaxed. One cell's values scatter about the glass's. Springs hindered gas molecules from forming while it was hot, and where there is Si they also hinder any O from bonding to C or H. The density is an input. So fast a quench leaves far more dangling bonds than a real film has, and the composition may really crystallise or unmix. VASP then calculated the cells in r²SCAN+rVV10 at one k-point, without spin. A cell counts as relaxed if no force is over 0.15 eV/Å. A learned potential proposes how the ions follow a strain or a field, and directions in which it slides are pinned. That can leave one cell's modulus a fifth too high. The moduli are Voigt's averages, an upper bound. Neighbours are counted within 0.4 Å of the sum of their covalent radii but not across four-membered rings, and their means are over the atoms other than hydrogen. The mean bond length averages each kind of bond's median, and leaves out bonds to hydrogen. The formation energy is from the elements' crystals and molecules, whose runs had their own cutoff and k-meshes, with no correction. The electrons' responses are plain r²SCAN's. The spectrum is of independent electrons on a finer mesh, with the empty bands raised by HSE06's shift. The index is at 633 nm, from ε∞ in a finite field, with that spectrum's dispersion. A defect's absorption can pull a cell's index below √ε∞.", "check_against_measurements": {"summary": "Against measurements on deposited films, at their measured densities, this method's mean error, and its root-mean-square error in a change, were: Young's modulus 15% high and 31% (9 cases, and 4 with no value); index 31% high and 76% (10 cases, and 7 with no value); dielectric constant κ 4% low and 23% (13 cases, and 1 with no value). Over amorphous materials of all sorts, they were 1% high and 2% for 50 bond lengths, and 1% high and 13% for 53 coordination numbers. The index did no better than predicting no change. No formation energy or thermal conductivity was compared.", "properties": {"Young's modulus": {"bar": "missed, with an error in a change of 31%, against a bar of 22% and 143% for predicting no change", "least_change_taken_as_resolved": "37%"}, "dielectric constant κ": {"bar": "missed, with an error in a change of 23%, against a bar of 15% and 40% for predicting no change", "least_change_taken_as_resolved": "27%"}, "mean bond length": {"bar": "missed, with an error in a change of 2.7% among films, against a bar of 2% and 22% for predicting no change", "least_change_taken_as_resolved": "4%"}, "mean coordination number": {"bar": "missed, with an error in a change of 13% (15% among films), against a bar of 10% and 69% for predicting no change", "least_change_taken_as_resolved": "17%"}}, "failed": {"refractive index": "an error in a change of 76%, against a bar of 3.5% and 18% for predicting no change"}}, "atoms_in_the_cell": {"B": 14, "C": 71, "H": 42}, "density_g_per_cm3": 2.242, "youngs_modulus_gpa": 252.219, "mean_coordination": 3.6, "mean_bond_length_angstrom": 1.531, "formation_energy_ev_per_atom": 0.24, "pressure_gpa": 11.394, "bulk_modulus_gpa": 175.869, "shear_modulus_gpa": 100.009, "hse06_gap_between_levels_at_gamma_ev": 0.571, "failures": ["It gave no response to a field. Its gap in r²SCAN is under 0.25 eV, which is too narrow for a finite field."], "structure_from_the_learned_potential": {"cubic_cell_side_angstrom": 9.186, "positions_angstrom": {"B": [[5.015, 1.611, 2.373], [2.61, 6.05, 0.515], [7.221, 1.908, 3.479], [5.912, 0.321, 7.372], [3.419, 1.406, 4.001], [2.884, 7.624, 5.265], [3.766, 0.581, 6.505], [2.811, 2.896, 1.835], [3.015, 5.0, 7.705], [3.869, 7.801, 7.957], [6.093, 6.545, 4.063], [0.722, 6.538, 7.007], [0.331, 2.381, 3.766], [3.815, 8.527, 3.177]], "C": [[7.201, 0.599, 4.343], [1.039, 7.88, 0.816], [6.462, 2.243, 2.117], [3.64, 0.556, 1.097], [1.57, 1.822, 1.437], [1.561, 6.625, 1.482], [3.18, 4.025, 0.912], [1.228, 9.089, 3.981], [8.064, 7.436, 1.928], [2.479, 2.397, 4.915], [0.313, 2.041, 2.214], [1.309, 4.691, 4.779], [6.164, 8.419, 6.221], [6.63, 4.454, 8.134], [4.726, 0.025, 1.95], [7.921, 4.172, 4.63], [5.692, 7.129, 6.859], [5.632, 4.039, 7.329], [6.671, 7.593, 1.958], [7.599, 2.187, 8.573], [2.528, 0.221, 3.199], [5.726, 2.637, 6.863], [8.877, 1.199, 8.755], [0.49, 5.655, 1.919], [9.018, 5.129, 5.01], [4.438, 0.112, 7.887], [2.363, 1.592, 8.217], [2.229, 0.853, 6.882], [2.424, 4.62, 9.05], [2.448, 0.717, 1.837], [2.234, 6.058, 6.828], [8.565, 8.548, 6.164], [1.13, 1.833, 9.148], [4.768, 6.228, 4.739], [8.838, 5.374, 6.515], [3.713, 1.055, 8.888], [3.755, 7.186, 4.079], [6.652, 1.8, 0.613], [7.414, 7.816, 5.727], [6.908, 0.376, 0.73], [8.527, 6.279, 4.101], [0.597, 7.771, 6.012], [8.231, 0.09, 0.389], [7.392, 6.955, 4.701], [3.453, 4.25, 6.091], [5.969, 6.466, 2.529], [8.819, 8.177, 1.011], [4.554, 0.91, 5.157], [8.401, 0.666, 5.344], [4.695, 2.181, 5.926], [8.849, 3.991, 7.196], [6.673, 5.767, 8.793], [4.455, 4.907, 6.952], [0.547, 1.072, 4.735], [6.062, 8.732, 1.463], [5.793, 0.06, 4.937], [6.413, 6.939, 7.972], [8.72, 6.404, 2.755], [3.367, 7.102, 6.624], [2.291, 4.987, 5.868], [8.079, 3.004, 4.07], [7.885, 3.672, 8.376], [6.385, 3.722, 2.067], [4.665, 6.281, 6.275], [3.583, 2.961, 5.661], [1.585, 3.339, 4.142], [1.487, 1.634, 5.808], [3.799, 6.936, 0.102], [3.91, 2.479, 2.884], [6.587, 1.742, 7.469], [1.481, 8.088, 5.051]], "H": [[5.779, 4.048, 1.233], [9.097, 0.848, 7.758], [0.333, 6.777, 8.104], [0.897, 2.874, 8.99], [4.958, 6.319, 2.183], [5.678, 2.076, 0.227], [6.029, 5.754, 0.481], [8.419, 8.737, 7.219], [4.301, 1.981, 8.9], [4.085, 7.55, 0.929], [5.969, 4.122, 2.981], [7.016, 7.78, 8.282], [7.847, 5.781, 6.645], [2.064, 3.603, 3.186], [1.268, 7.928, 8.942], [0.483, 8.697, 3.282], [0.917, 4.779, 2.387], [0.674, 3.722, 7.47], [6.937, 4.554, 4.915], [5.546, 8.507, 4.175], [1.774, 9.075, 7.099], [7.384, 4.145, 1.956], [3.145, 6.571, 3.414], [6.57, 5.621, 2.257], [4.599, 6.226, 9.158], [7.664, 5.918, 0.028], [8.547, 3.275, 6.438], [1.679, 5.44, 4.057], [4.488, 5.228, 4.402], [1.63, 8.721, 1.222], [8.141, 1.461, 6.048], [0.899, 2.386, 6.317], [2.649, 2.606, 7.943], [4.209, 4.345, 0.948], [8.994, 2.875, 1.725], [2.047, 6.971, 2.387], [7.46, 8.996, 3.63], [4.304, 3.369, 3.367], [8.837, 1.19, 2.055], [8.324, 4.049, 0.113], [9.151, 5.31, 1.026], [1.366, 4.409, 9.04]]}}, "structure_relaxed_by_dft": {"cubic_cell_side_angstrom": 9.186, "positions_angstrom": {"B": [[4.993, 1.589, 2.359], [2.608, 6.058, 0.311], [7.181, 1.928, 3.5], [5.947, 0.332, 7.361], [3.434, 1.367, 4.041], [2.846, 7.522, 5.212], [3.731, 0.492, 6.524], [2.763, 2.906, 1.956], [3.083, 5.077, 7.8], [3.969, 7.824, 7.907], [6.106, 6.504, 4.064], [0.707, 6.554, 7.022], [0.332, 2.367, 3.767], [3.806, 8.475, 3.16]], "C": [[7.172, 0.619, 4.351], [1.044, 7.909, 0.753], [6.422, 2.234, 2.115], [3.662, 0.565, 1.097], [1.536, 1.783, 1.436], [1.538, 6.574, 1.295], [3.178, 4.008, 0.965], [1.217, 9.066, 3.987], [8.093, 7.442, 1.909], [2.509, 2.394, 4.902], [0.289, 2.046, 2.219], [1.328, 4.687, 4.806], [6.17, 8.425, 6.208], [6.629, 4.45, 8.16], [4.721, 9.166, 1.944], [7.938, 4.176, 4.621], [5.693, 7.139, 6.849], [5.64, 4.039, 7.345], [6.69, 7.592, 1.959], [7.6, 2.196, 8.588], [2.534, 0.196, 3.213], [5.746, 2.656, 6.848], [8.864, 1.203, 8.737], [0.501, 5.638, 1.863], [9.036, 5.132, 5.009], [4.473, 0.142, 7.886], [2.356, 1.569, 8.214], [2.227, 0.816, 6.884], [2.471, 4.473, 9.047], [2.444, 0.743, 1.868], [2.237, 6.095, 6.872], [8.551, 8.552, 6.161], [1.121, 1.812, 9.145], [4.784, 6.178, 4.722], [8.843, 5.376, 6.527], [3.711, 1.062, 8.885], [3.747, 7.127, 4.038], [6.627, 1.797, 0.6], [7.418, 7.802, 5.716], [6.892, 0.375, 0.708], [8.57, 6.288, 4.094], [0.57, 7.762, 6.02], [8.204, 0.082, 0.341], [7.406, 6.937, 4.687], [3.434, 4.243, 6.168], [6.007, 6.45, 2.541], [8.81, 8.175, 0.957], [4.533, 0.903, 5.199], [8.386, 0.676, 5.35], [4.722, 2.217, 5.918], [8.856, 3.99, 7.212], [6.659, 5.77, 8.8], [4.459, 4.925, 7.007], [0.54, 1.061, 4.722], [6.059, 8.71, 1.453], [5.776, 0.052, 4.947], [6.393, 6.945, 7.982], [8.766, 6.418, 2.73], [3.405, 7.111, 6.593], [2.273, 4.977, 5.941], [8.072, 2.998, 4.061], [7.892, 3.68, 8.392], [6.358, 3.719, 2.062], [4.674, 6.267, 6.248], [3.601, 2.982, 5.682], [1.58, 3.322, 4.159], [1.497, 1.616, 5.795], [3.749, 7.034, 0.068], [3.913, 2.475, 2.889], [6.602, 1.748, 7.467], [1.455, 8.023, 5.021]], "H": [[5.775, 4.051, 1.211], [9.089, 0.881, 7.727], [0.314, 6.803, 8.141], [0.875, 2.849, 8.993], [4.997, 6.289, 2.179], [5.66, 2.074, 0.192], [6.027, 5.747, 0.503], [8.393, 8.709, 7.223], [4.273, 2.008, 8.915], [3.653, 7.765, 0.859], [5.943, 4.124, 2.977], [6.976, 7.794, 8.315], [7.842, 5.77, 6.646], [2.056, 3.61, 3.153], [1.329, 8.111, 8.908], [0.497, 8.689, 3.248], [0.979, 4.804, 2.365], [0.685, 3.721, 7.488], [6.958, 4.564, 4.917], [5.499, 8.514, 4.182], [1.733, 9.05, 7.092], [7.368, 4.121, 1.966], [3.144, 6.52, 3.351], [6.635, 5.62, 2.278], [4.688, 6.533, 0.261], [7.656, 5.937, 0.024], [8.555, 3.275, 6.446], [1.721, 5.45, 4.114], [4.522, 5.166, 4.384], [1.599, 8.686, 1.309], [8.149, 1.474, 6.059], [0.922, 2.38, 6.31], [2.624, 2.58, 7.912], [4.21, 4.339, 1.016], [8.986, 2.883, 1.705], [2.159, 6.849, 2.157], [7.448, 9.026, 3.632], [4.349, 3.369, 3.339], [8.81, 1.198, 2.051], [8.329, 4.044, 0.136], [9.104, 5.202, 1.045], [1.404, 4.301, 9.031]]}}, "run_times": ["melt and quenches on learned NEPs in LAMMPS, and an anneal on PET-MAD-S 1.6, 6 runs (127 to 128 atoms): 8,748 to 10,839 s each on 4 vCPUs (AMD EPYC).", "r²SCAN+rVV10 relaxation in VASP, 6 runs (127 to 128 atoms): 325 to 955 s each on 16 vCPUs (AMD EPYC, Intel Xeon).", "r²SCAN response to a field in VASP, 2 runs (127 to 128 atoms): 880 to 1,232 s each on 16 vCPUs (AMD EPYC).", "r²SCAN+rVV10 force constants in VASP, 2 runs (127 to 128 atoms): 627 to 876 s each on 16 vCPUs (AMD EPYC).", "r²SCAN+rVV10 elastic constants in VASP, 6 runs (127 to 128 atoms): 500 to 1,356 s each on 16 vCPUs (AMD EPYC, Intel Xeon).", "HSE06 levels in VASP, 4 runs (127 to 128 atoms): 65 to 90 s each on 16 vCPUs (AMD EPYC, Intel Xeon).", "r²SCAN optical spectrum in VASP, 4 runs (127 to 128 atoms): 205 to 312 s each on 16 vCPUs (AMD EPYC, Intel Xeon).", "r²SCAN response to a field in VASP, with no result, 2 runs: 51 to 56 s each on 16 vCPUs (AMD EPYC)."]}